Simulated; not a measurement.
{"formula": "Ta2CAs", "space_group": "R3m", "property": "orbital make-up of the electronic states", "method": {"name": "r²SCAN, with Löwdin's projections of the states", "program": "our DFT code", "known_error": "In our tests on 61 crystals, our DFT code and VASP agreed within 0.05 eV on a centre and 1 point on a share nine times in ten, but another choice of orbitals often changes a share by 10 to 60% of itself, and typically moves a centre by 0.1 eV, or by 0.3 for an early metal's d and 0.7 for a metal's p."}, "notes": ["Our DFT code projects the states on free atoms' orbitals, made orthogonal by Löwdin's method, and our own script averages over energy, so counts and shares are approximate.", "A shell's centre is the mean energy of the middle 80% of its filled states, over all its element's atoms, and its marks are the means around their 10% and 90% points. Its count includes its share of the bonds, so a formally empty shell has one too.", "Energies are from the Fermi level, and states are counted down to −17 eV. A shell may have gaps between its marks, so its centre is a mean and needn't be a level. Weight in a distant band can pull a mark far out, and the centre too.", "Densities of states are of both spins, and are converged to about 5%, except beside narrow peaks and in dips. Those at the Fermi level are averaged over about 0.1 eV, so beside a steep edge they take in its tail.", "The rest of the states lies in shells that aren't named, such as most elements' outer s, or in no orbital, as between the atoms. Most metals' empty p shells aren't projected on, so their neighbours' counts and shares take in part of that weight.", "These states are calculated without spin–orbit coupling, which would split Ta 5d."], "caution": "The crystal's structure or ground state is in some doubt; see the notes after the results.", "values": {"filled_shells": {"Ta 5d": {"electrons_per_atom": 4.0, "centre_eV": -4.3, "lower_mark_eV": null, "upper_mark_eV": -1.1}, "C 2p": {"electrons_per_atom": 3.3, "centre_eV": -5.52, "lower_mark_eV": -7.5, "upper_mark_eV": -3.4}, "As 4s": {"electrons_per_atom": 1.5, "centre_eV": -12.53, "lower_mark_eV": -14.0, "upper_mark_eV": -8.8}, "As 4p": {"electrons_per_atom": 3.6, "centre_eV": -4.62, "lower_mark_eV": -7.4, "upper_mark_eV": -2.0}}, "states_at_the_fermi_level_per_eV_per_atom": 0.42, "mean_states_per_eV_per_atom_in_ranges_from_the_fermi_level": {"−1.5 to 0 eV": 0.19, "−0.3 to 0 eV": 0.34, "0 to 0.3 eV": 0.48, "0 to 1.5 eV": 0.56}, "shares_at_the_fermi_level_percent": {"Ta 5d": 78, "As 4p": 10, "C 2p": 6, "As 4s": 2, "the rest": 5}, "states_at_the_fermi_level_per_eV_per_atom_of_its_element": {"Ta 5d": 0.65, "C 2p": 0.1, "As 4s": 0.026, "As 4p": 0.16}}, "structure": {"cell": {"a": 3.289, "c": 18.085}, "sites": [["Ta", "3a", 0, 0, 0], ["Ta", "3a", 0, 0, 0.2052], ["C", "3a", 0, 0, 0.6008], ["As", "3a", 0, 0, 0.7694]], "relaxed_in": "r²SCAN", "starting_structure": "a calculated one from the Alexandria database"}, "ground_state": {"method": "r²SCAN", "program": "our DFT code", "energy_above_hull_meV_per_atom": 64, "magnetic_order": "none"}, "notes_on_the_results": {"notes": ["Part of Ta 5d lies far down, among the s bands, which pull its lower mark down to −10.0 eV, so that isn't given as a value.", "Within 1.5 eV of the Fermi level the density of states, per eV and atom and averaged over about 0.1 eV, is highest (0.74) at +1.45 eV. Within 1.5 eV of the Fermi level it is lowest (0.039) at −1.20 eV.", "The remaining notes are on the crystal's structure and ground state.", "The crystal lies 64 meV per atom above another structure of this formula, one built by analogy with a form of Nb₂CAs, in space group P6_3/mmc."]}, "run_times": {"this_property": ["Our DFT code, r²SCAN single point with density of states (4 atoms, 13×13×13 k-mesh, 23×23×23 k-mesh for the density of states): 14 s on 16 vCPUs (AMD EPYC)."]}}